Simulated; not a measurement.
{"formula": "FeCo", "space_group": "Pm-3m", "property": "dilute substitutional solute", "of": {"solute": "Ti"}, "method": {"name": "r²SCAN supercell, relaxed in a fixed cell and corrected for its strain", "program": "dft", "known_error": "In pure non-magnetic metals, plain r²SCAN missed 22 measured heats of solution by 0.13 eV on average and up to 0.5, 32 changes of volume by 0.6 Å³ and up to 3.8, with transition metals' the worst, and 18 bindings with a vacancy by 0.07 eV and up to 0.2, and all three heats at saturation were 0.3 to 0.7 eV too high; no compound was checked; no magnet was checked in this functional."}, "notes": ["Those differ slightly, which adds to the error of any difference between the runs, and can by itself fail a check.", "One atom of Ti took the place of one of Fe or Co in a ferromagnetic supercell of 64 atoms that repeats every 9.8 Å, and the atoms were relaxed in the fixed cell. Each of two unlike sites was calculated.", "No site between the atoms was calculated. Each relaxation kept its starting symmetry, so a lower form with less would have been missed. Zero-point motion and the entropy of vibrations are left out.", "The remaining notes are on the crystal's structure and ground state.", "r²SCAN can give a metal moments that are too large, or that the real one lacks, and can choose the wrong order."], "structure": {"cell": {"a": 2.838}, "sites": [["Fe", "1a", 0, 0, 0], ["Co", "1b", 0.5, 0.5, 0.5]], "relaxed_in": "r²SCAN", "starting_structure": "a measured one from the Crystallography Open Database"}, "values": {"replaces": "Fe", "heat_of_solution_from_its_element_eV": -0.63, "chemical_potential_of_the_replaced_atom_for_that_heat_from_its_element_eV": -0.43, "heat_of_solution_at_saturation_eV": 0.18, "change_of_volume_Å3_per_solute_atom": 3.5, "solute_moment_μB": -0.5}, "ground_state": {"method": "r²SCAN", "program": "dft", "energy_above_hull_meV_per_atom": 0, "magnetic_order": "ferromagnetic"}, "notes_on_the_results": {"notes": ["Its heat of solution on Fe is −0.63 eV, counted from ω-Ti (space group P6/mmm, lower in r²SCAN than its usual form), so dissolving it gives off heat. That is for the growth of the host that favours the solute most, with a chemical potential, counted from the element at 0 K, of −0.43 eV for Fe, in equilibrium with solid Fe₃Co₄ from Alexandria. It would be 0.01 eV on Co, in the growth that favours each. At saturation the heat on Fe is 0.18 eV, with chemical potentials, counted from the elements at 0 K, of −0.49 eV for Ti and −0.11 eV for Fe, in equilibrium with solid TiCo from the Materials Project. The higher that is, the less dissolves.", "Relaxing moves the nearest atoms: 8 Co by 0.03 Å outwards on average; 6 Fe by 0.01 Å outwards on average. By the cell's stress and the host's bulk modulus, each atom of Ti would swell the crystal by 3.5 Å³, or 30% of a mean atom's volume. The Ti has a moment of 0.46 μB, against the host's. It changes the crystal's net moment by −4.25 μB."]}, "run_times": {"this_property": ["Choice of a supercell: 4 s on 16 vCPUs (AMD EPYC).", "r²SCAN single point, 3 runs (2 atoms, 6,912 k-points, spin-polarised): 5 to 9 s each on 4 vCPUs (AMD EPYC), summing to 22 s.", "r²SCAN single point, 4 runs (64 atoms, spin-polarised): from 30 s (3×3×3 k-mesh) to 1.8 min (6×6×6 k-mesh) on 16 vCPUs (AMD EPYC), summing to 4.7 min.", "r²SCAN relaxation in a fixed cell, 4 runs (64 atoms, 3×3×3 k-mesh, spin-polarised): from 30 s (4 steps) to 51 s (5 steps) on 16 vCPUs (AMD EPYC), summing to 2.7 min.", "r²SCAN single point, 2 runs (64 atoms, 3×3×3 k-mesh, spin-polarised): 82 s to 1.9 min each on 16 vCPUs (AMD EPYC).", "Together these used 2.9 vCPU-hours.", "Its runs, timed or not, include those on the perfect crystal, but not any shared ones behind its elements' energies and its competing phases."]}}